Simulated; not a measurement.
{"formula": "Fe5GaP", "space_group": "P4/mmm", "property": "altermagnetism and spin splitting", "method": {"name": "r²SCAN", "program": "dft", "known_error": "Its classing of a given order agreed with a second analysis for all 137 antiferromagnets in our tests, so it is as sure as the calculated order and structure."}, "notes": ["In the calculated order, spins are parallel out to 2.59 Å, and opposed in all of the Fe2–Fe2 pairs at 2.86 Å and in none of the Fe1–Fe1 pairs at 3.64 Å. An element's sites are numbered as they come in the structure. The real crystal's pattern can be another.", "The remaining notes are on the crystal's structure and ground state.", "r²SCAN puts the magnetic metals Cr, Fe and Co too low in energy beside many of their compounds, so one that has been made can seem unstable, most of all where that element is among its competing phases.", "r²SCAN can give a metal moments that are too large, or that the real one lacks, and can choose the wrong order."], "structure": {"cell": {"a": 3.64, "c": 6.548}, "sites": [["Fe", "1a", 0, 0, 0], ["Fe", "4i", 0, 0.5, 0.2817], ["Ga", "1c", 0.5, 0.5, 0], ["P", "1b", 0, 0, 0.5]], "relaxed_in": "r²SCAN", "starting_structure": "a calculated one from the Open Quantum Materials Database"}, "values": {"is_altermagnet": false, "largest_spin_moment_within_a_sphere_μB": 2.61}, "ground_state": {"method": "r²SCAN", "program": "dft", "energy_above_hull_meV_per_atom": 79, "magnetic_order": "antiferromagnetic"}, "notes_on_the_results": {"notes": ["It isn't an altermagnet, since a translation takes one spin's atoms to the other's, which makes the two spins' bands the same at every k-point. None of the orders that were searched is one."]}}